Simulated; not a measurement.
{"formula": "HfC", "space_group": "Fm-3m", "property": "barrier to an atom's migration", "of": {"atom": "C", "mechanism": "vacancy", "path": "the easiest"}, "method": {"name": "r²SCAN in a supercell, on paths from nudged elastic bands in the learned potential PET-MAD", "program": "The DFT code, with UPET 0.3.1 and ASE 3.30 for the paths"}, "notes": ["The barrier is the least energy, above the lowest form of one isolated vacancy, at which the hops that were found join into an endless path. The energy to make the vacancy, its binding to other defects, and zero-point motion are left out.", "The supercell has 54 atoms and repeats every 9.8 Å, with the crystal's lattice held. The vacancy is neutral, since the crystal is a metal.", "The potential's own figures and the size corrections come from structures that the learned potential PET-MAD relaxed and DFT didn't. The potential was trained on r²SCAN.", "Each energy has its own size correction, for the strain between the defect and its periodic copies, which the potential finds in a cell of 324 atoms.", "Fixed settings of the search for hops, unless a run says otherwise: BFGS relaxes the defect's forms to 0.015 eV/Å or for 150 steps, whichever comes first. Each hop is first relaxed halfway along, in up to 5 of the roomiest ways past the atoms in between. Only hops that may bear on a barrier, and a few more, get a band, by one of those ways. Another way gets one only if its middle lies below that band's top, so a lower way can be missed. A band starts with 5 to 9 images between its ends, and has springs of 1 eV/Å² and the improved tangent. FIRE moves it to 0.3 eV/Å or for 25 steps, and then, with its top image climbing and looser limits for the others, to 0.04 eV/Å or for 80 steps. A band that passes a resting place is split there. A top image that hasn't settled is then moved on its own, by BFGS. A hop is given up if its ends relax to other places, if over 0.12 eV/Å is left on its top image, or if an atom jumps over 2.2 Å between images. In a larger cell BFGS relaxes each form and saddle to 0.01 eV/Å or for 110 steps, with a saddle kept from moving along its band. Any band still running 120 minutes into the search is stopped, and so is any relaxation at 180 minutes.", "Fixed settings of DFT's correction of a hop: it takes up to 10 quasi-Newton steps, which start from the potential's force constants and move no atom over 0.2 Å. They end once the next is predicted to change the energy by under 0.02 eV, or 0.06 after the last that is allowed, and that change is added. A saddle whose first forces reach 0.15 eV/Å (rms) is also tested by a step off it, if any step is left.", "The values leave out spin–orbit coupling."], "caution": "Some of these results are doubtful; see the notes after them.", "values": {"barrier_eV": 5.1, "path_crosses_the_crystal": "in all three directions", "hops_calculated_in_DFT": [{"between": "two C sites", "length_Å": 3.28, "direction": "along ⟨110⟩", "saddle_above_the_lowest_form_eV": 5.1}], "neighbours_of_the_moving_atom": {"at_the_limiting_saddle": "2 Hf at 1.99 Å, 4 more Hf at 2.82 Å and 4 C at 2.90 Å", "nearest_other_atom_there": "C at 3.74 Å", "nearest_Hf_there_had_they_not_moved": "1.64 Å", "nearest_Hf_when_it_is_on_its_lattice_site": "6 at 2.32 Å"}, "size_correction_in_the_barrier_eV": -0.23, "by_the_learned_potential_alone": {"barrier_eV": 4.19, "energies_along_the_limiting_hop_without_size_correction_eV": [0.0, 1.19, 3.34, 4.42, 3.46, 1.29, 0.0], "limiting_hop_bows_by_Å": 0.0}}, "structure": {"cell": {"a": 4.641}, "sites": [["Hf", "4a", 0, 0, 0], ["C", "4b", 0.5, 0.5, 0.5]], "relaxed_in": "r²SCAN", "starting_structure": "a calculated one from the Materials Project"}, "ground_state": {"method": "r²SCAN", "program": "dft", "energy_above_hull_meV_per_atom": 0, "magnetic_order": "none"}, "notes_on_the_results": {"notes": ["On the potential's vacancy and saddle, r²SCAN found forces of 0.24 eV/Å (rms). Relaxing them in r²SCAN moved atoms by up to 0.04 Å. That took 1 step for the vacancy and 1 step for the saddle.", "The potential's own barrier is rough, as any over 3 eV is, since a potential learns few cells that are so squeezed.", "In the supercell the potential has 4.42 eV for the saddle that limits its own easiest path, and on the same structures, with no atom moved, a second potential, PET-OMat, has 4.73 eV.", "The search follows a limited number of forms and hops, and can miss a lower path. Of 2 candidate hops, 1 was followed to a saddle."]}, "run_times": {"this_property": ["The learned potential PET-MAD, relaxations and nudged elastic bands for a vacancy's hops, then single points of the smaller cell in PET-OMat (53 atoms, at least 1 path, minima and saddles relaxed again with 323 atoms): 54 s on 16 vCPUs (Intel Xeon).", "The learned potential PET-MAD, finite-difference Hessian to precondition DFT's steps, 2 runs (53 atoms): 43 to 57 s each on 4 vCPUs (AMD EPYC).", "r²SCAN single point, 5 runs (53 atoms, 5×5×5 k-mesh): 24 s to 4.5 min each on 16 vCPUs (AMD EPYC), summing to 7.7 min.", "Together these used 2.4 vCPU-hours."]}}